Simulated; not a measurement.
{"formula": "RuAl2", "space_group": "Fddd", "property": "surface energy and band edges", "of": {"face": "(1 1 1)", "termination": "Al, with Al at 0.92 Å and Ru at 1.21 Å beneath it as cut"}, "method": {"name": "r²SCAN on a slab, with HSE06 for the band edges that are marked so", "program": "dft", "known_error": "In our tests on ten faces, ionisation energies were on average 0.4 eV off in HSE06 and 0.8 in r²SCAN, and up to 1.1 and 1.7 too low (MgO), and seven faces' affinities 0.3 and 0.4 eV off on average, and up to 0.9 and 1.2; the surface energy is untested."}, "notes": ["The band edges given are the crystal's own.", "The surface stress is rough: in our test on one face of a metal, it went from 0.8 to 1.9 N/m with the mesh and the thickness.", "The cut breaks 31.2 Al–Al (2.60 to 2.73 Å), 26.8 Ru–Al (2.57 to 2.72 Å) and 4.5 Ru–Ru (3.19 Å) bonds per nm², for the two new faces together.", "The slab is bare and stoichiometric. A learned potential (PET-OMat) chose its cut and starting positions, from which r²SCAN relaxed it, with its middle held. A reconstruction may have been missed.", "The remaining notes are on the crystal's structure and ground state.", "In an intermetallic compound, boride, carbide or silicide of a transition metal, the gap in r²SCAN can be too wide as well as too narrow."], "caution": "Some of these results are doubtful; see the notes after them.", "structure": {"origin_choice": 2, "cell": {"a": 4.706, "b": 7.979, "c": 8.783}, "sites": [["Ru", "8a", 0.125, 0.125, 0.125], ["Al", "16f", 0.125, 0.454, 0.125]], "relaxed_in": "r²SCAN", "starting_structure": "a calculated one from the Materials Project", "slab": {"atoms": 36, "thickness_A": 22.1, "surface_cell": {"a": 4.63, "b": 4.98, "gamma": 103.9}}}, "values": {"surface_energy_J_per_m2": 2.22, "ionisation_energy_eV": 3.78, "electron_affinity_eV": 3.61, "ionisation_energy_hse06_eV": 3.85, "electron_affinity_hse06_eV": 3.26, "work_function_eV": 4.28, "gap_at_face_eV": 0.0, "tensile_surface_stress_averaged_over_directions_N_per_m": 3.4, "outer_atoms_move_out_from_slab_middle_A": {"Al": -0.17}}, "ground_state": {"method": "r²SCAN", "program": "dft", "energy_above_hull_meV_per_atom": 0, "magnetic_order": "none"}, "notes_on_the_results": {"notes": ["The face has states of its own at the Fermi level. Moments or a larger reconstruction could open a gap and lower the energy.", "In the slab's middle the Fermi level lies 0.5 eV under the crystal's gap. In a thick crystal, charge would pass between the face and the inside and bend the bands, so the ionisation energy and the affinity may be too low by about as much.", "The band edges in HSE06 rest on its gap for the crystal, of 0.59 eV. In our tests on eight semiconductors of Ru or Ir, HSE06's gaps were 0.3 eV wider than measured on average, and r²SCAN's were the nearer in six.", "HSE06 was run on a mesh that is coarse for a slab with no gap, so its band edges are less sure."]}, "run_times": {"this_property": ["The learned potential PET-OMat, first guess at the structure, which DFT may not use (6 atoms): 8 s on 4 vCPUs (AMD EPYC).", "The learned potential PET-OMat, screening and relaxations of candidate slabs, 3 runs (at most 128 atoms): from 25 s (1 face) to 99 s (14 faces) on 16 vCPUs, summing to 2.9 min.", "r²SCAN relaxation in a fixed cell, 9 runs (cell with vacuum): from 22 s (24 atoms, 25 k-points, 4 steps) to 3.0 min (36 atoms, 64 k-points, 4 steps) on 16 vCPUs, summing to 12 min.", "r²SCAN single point, 7 runs (cell with vacuum): from 12 s (24 atoms, 25 k-points) to 1.8 min (36 atoms, 144 k-points) on 16 vCPUs, summing to 6.8 min.", "r²SCAN single point, 5 runs: from 15 s (24 atoms, 25 k-points, cell with vacuum) to 42 s (6 atoms, 2,376 k-points) on 4 vCPUs (AMD EPYC), summing to 2.3 min.", "HSE06 single point with band energies (6 atoms, 180 k-points, bands at 7 k-points): 33 s on 16 vCPUs (Intel Xeon).", "r²SCAN single point with band energies, 2 runs (6 atoms, bands at 1 k-point): 3 s (256 k-points) and 5 s (180 k-points) on 4 vCPUs (AMD EPYC).", "HSE06 single point, 3 runs (24 atoms, 25 k-points, cell with vacuum): 2.5 to 5.3 min each on 16 vCPUs, summing to 12 min.", "Together these used 9.3 vCPU-hours.", "These runs were for 3 cuts of its faces together."]}}